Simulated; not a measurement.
{"formula": "TlSCN", "space_group": "Pbcm", "property": "orbital make-up of the electronic states", "method": {"name": "r²SCAN, with Löwdin's projections of the states", "program": "our DFT code", "known_error": "In our tests on 61 crystals, our DFT code and VASP agreed within 0.05 eV on a centre and 1 point on a share nine times in ten, but another choice of orbitals often changes a share by 10 to 60% of itself, and typically moves a centre by 0.1 eV, or by 0.3 for an early metal's d and 0.7 for a metal's p."}, "notes": ["Our DFT code projects the states on free atoms' orbitals, made orthogonal by Löwdin's method, and our own script averages over energy, so counts and shares are approximate.", "A shell's centre is the mean energy of the middle 80% of its filled states, over all its element's atoms, and its marks are the means around their 10% and 90% points. Its count includes its share of the bonds, so a formally empty shell has one too.", "What a shell has below the lowest energy that is counted, as in the 2s bands of N, O and F, is left out, so its count can be short.", "Energies are from the valence-band top, and states are counted down to −12 eV, or −17 for Tl 6s. A shell may have gaps between its marks, so its centre is a mean and needn't be a level. Weight in a distant band can pull a mark far out, and the centre too.", "The shares of the highest filled and the lowest empty state are means over any states that are degenerate with them. Those within 0.3 eV can differ, since a flatter band nearby can outweigh that state.", "The rest of the states lies in shells that aren't named, such as most elements' outer s, or in no orbital, as between the atoms.", "These states are calculated without spin–orbit coupling, which would split Tl 6p.", "The remaining notes are on the crystal's structure and ground state.", "The gap in r²SCAN is typically 20 to 30% too narrow, by our tests.", "With spin–orbit coupling a gap in r²SCAN is usually too narrow, so it needn't be nearer the real one than the gap without."], "values": {"filled_shells": {"Tl 6s": {"electrons_per_atom": 1.9, "centre_eV": -3.91, "lower_mark_eV": -6.2, "upper_mark_eV": -1.2}, "Tl 6p": {"electrons_per_atom": 0.6, "centre_eV": -3.88, "lower_mark_eV": -7.0, "upper_mark_eV": -1.1}, "C 2p": {"electrons_per_atom": 2.1, "centre_eV": -4.56, "lower_mark_eV": -6.1, "upper_mark_eV": -3.6}, "N 2p": {"electrons_per_atom": 3.6, "centre_eV": -3.79, "lower_mark_eV": -5.8, "upper_mark_eV": -1.0}, "S 3p": {"electrons_per_atom": 4.2, "centre_eV": -2.74, "lower_mark_eV": -6.8, "upper_mark_eV": -0.7}}, "shares_within_0.3_eV_of_the_valence_band_top_percent": {"S 3p": 46, "Tl 6s": 28, "N 2p": 21, "Tl 6p": 3, "C 2p": 2, "the rest": 1}, "shares_within_0.3_eV_of_the_conduction_band_bottom_percent": {"Tl 6p": 63, "C 2p": 19, "N 2p": 5, "S 3p": 3, "Tl 6s": 1, "the rest": 9}, "shares_of_the_highest_filled_state_percent": {"S 3p": 44, "Tl 6s": 31, "N 2p": 20, "Tl 6p": 3, "C 2p": 2}, "shares_of_the_lowest_empty_state_percent": {"Tl 6p": 64, "C 2p": 20, "N 2p": 5, "S 3p": 3, "the rest": 8}}, "structure": {"cell": {"a": 6.81, "b": 6.78, "c": 7.526}, "sites": [["Tl", "4c", 0.2083, 0.25, 0], ["C", "4d", 0.2382, 0.7193, 0.25], ["N", "4d", 0.118, 0.5937, 0.25], ["S", "4d", 0.4032, 0.8936, 0.25]], "relaxed_in": "r²SCAN", "starting_structure": "a calculated one from the Materials Cloud three-dimensional crystals database, as copied in the data set Massive Atomic Diversity"}, "ground_state": {"method": "r²SCAN", "program": "our DFT code", "energy_above_hull_meV_per_atom": 165, "magnetic_order": "none"}, "run_times": {"this_property": ["Our DFT code, r²SCAN single point with density of states (16 atoms, 4×4×4 k-mesh, 8×8×8 k-mesh for the density of states): 23 s on 16 vCPUs (AMD EPYC)."]}}